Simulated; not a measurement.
{"property": "capture of carriers at a defect's level", "host": "α-quartz SiO₂", "formula": "SiO2", "space_group": "P3_221", "defect": "N on a site of O next to an interstitial Li", "symbol": "N_O–Li_i", "level": "(-1/-2)", "method": "Every value is calculated by DFT, and not measured, in our plane-wave PAW DFT code. Each is under its method's name: the screened hybrid HSE06; DD-r²SCAN, which is r²SCAN with a share of 1/ε∞ = 0.417 of unscreened exact exchange; the middle-range hybrid HISS; or plain r²SCAN, whose gap is too narrow. The cell has 144 sites, on r²SCAN's lattice, with one mean-value k-point and smooth cutoffs centred on 510 eV (HSE06 and HISS) and 540 eV (DD-r²SCAN and r²SCAN). Each charge's start came from a search of many sites, shapes and spins in r²SCAN and HSE06, on an earlier build. HSE06 relaxed those starts. To find two states that a downhill path joins, one charge's structure is then given the other charge and relaxed. Each method relaxed both states at those spins, and followed each along the line through the minima, with closed shells kept unpolarised. Lower electronic states were searched for at both minima's structures, and not at the other points. The points take a looser SCF tolerance than the default, which moved a test's energy by under 0.2 meV. Where the carrier leaves its orbital on the defect, the difference of the two curves is extended as a straight line. Levels have Kumagai and Oba's correction (Phys. Rev. B 89, 195205), and count from that method's own band edges. The ions beyond the cell are added, as a second vibration that a point charge displaces, to the relaxation energies, Huang–Rhys factors, light, barriers and cross-sections. Cross-sections follow Alkauskas, Yan and Van de Walle (Phys. Rev. B 90, 075202), on each method's anharmonic curves. All take HSE06's electron–phonon coupling with the bands within 26 meV of the edge, uncorrected for the cell's charge, and a point charge's Sommerfeld factor at HSE06's harmonic mean mass. That analysis is by our own code. There is no spin–orbit coupling, dispersion term, vibrational entropy or narrowing of the gap by vibrations.", "lab_check": {"result": "This kind missed most of the marks that were set before it was compared with measurements. Only its levels passed. The figures are HSE06's, mostly for Si, Ge and GaN, and no gate oxide or silicon nitride was checked.", "levels": "Passed in HSE06 and DD-r²SCAN, and missed in the other two. 55 of 57 were found, and missed by 0.13 eV on average (10% of the gap), and by up to 0.67. DD-r²SCAN's missed by 0.13, HISS's by 0.18 and r²SCAN's by 0.28. Differences within a host missed by 0.14 eV, which is 90% of their mean size, though those over 0.2 eV had the right sign in 93% of pairs. The only three in oxides (Ga₂O₃ and ZnO) were all about 0.4 eV too shallow (34 to 71% of their depth). HSE06's gaps of GaN and AlN are 8% too narrow, and the other hybrids' 5 to 16% too wide. Oxides' gaps may be further off.", "relaxation_energies": "Missed. 20 were too large by 0.17 eV on average (53% of the measured mean), as an offset and not a factor, and the other hybrids' were larger still. In GaN about 0.07 eV of that comes from how the measured ones are defined. Changes within a host were good to 28%, and those over 0.1 eV had the right sign in 96% of pairs. Ten phonon energies were 37% too low, largely as they leave out the ions beyond the cell.", "light": "Missed. All 16 energies were too low, by 0.45 eV on average (17%; DD-r²SCAN's missed by 12% and HISS's by 11%) and by up to 1.3 in ZnO, though changes over 0.2 eV within a host all had the right sign. Ten widths in GaN were within 11% on average, but their order was unreliable.", "cross_sections": "Missed badly. 30 of 44 got a value. The 16 that release under three times their relaxation energy were off by a median factor of 10, and by up to 10⁵. The other 14 were off by a median factor of about 6,000, and by up to 10¹⁰ or more, nearly all too low, as were all 7 at attractive centres.", "barriers": "Missed. The cross-sections' own had a value for only 11, which missed by 0.02 eV on average, or as much as their size. Of the 16 classical barriers on the curves, 8 were under 0.1 eV, and the rest were 0.12 to 2.3 eV. So a high barrier or a small cross-section here doesn't show that the real capture is slow."}, "known_error": "A random sample, of 69 levels of 25 defects, was repeated in HSE06 in a cell about twice as large, at one k-point. In gaps over 2 eV the levels moved by 0.3% of the gap on average, the relaxation energies by 1.5% of their mean and the barriers by 5% of theirs. In narrower gaps those were 1.3%, 7% and 27%, the last mostly in a few cases. Cross-sections typically moved under twofold, but at worst by over 10⁵ (in Ge). By the later, fuller set of those repeats, about one in nine distances between the minima, and one in seven Huang–Rhys factors, moved by 10% or more. Searching 26 crossings in all coordinates changed their barriers by about 20% of their mean, and lowered 5 by over 0.1 eV. In a small cell, VASP's HSE06 repeated 172 sums of the two relaxation energies to 0.3% of their mean in the wider gaps, and to 0.5% in the narrower. In one more it ended in another electronic state, and was 55% higher. A barrier that rests on an extended curve is rough. Searching 61 defects again, with three times the random moves, found a lower state at 7 of their 183 stable charges (4%).", "definitions": "Q is the mass-weighted distance along the straight line from the higher charge's minimum (x = 0) to the lower's (x = 1). A charge's relaxation energy is its energy at the other's structure above its own minimum. Its phonon energy is from the cell's curvature along Q about that minimum, and its Huang–Rhys factor counts the phonons in its relaxation. A barrier on the curves is the least classical energy at which the two states meet, with the carrier at its band's edge. Tunnelling or a crossing off the line can make a real activation energy far lower, and a repulsive centre's field adds to it. Marcus's is (released − λ)²/4λ, for the mean relaxation energy λ, where the two are within twofold. A capture is inverted if it releases more than the final charge's relaxation energy. Light's energies are vertical ones, between the level and that band's edge. They're given where they lie in the gap and both charges keep the carrier on the defect, and don't show that it glows. A width is at half height, for a Gaussian. It takes one vibration along the line for all those in the cell, and so is narrower than they would give wherever soft and stiff ones both take part. A cross-section is for direct capture by many phonons alone, into one final structure, and is the coefficient over √(3kT/m), with the density-of-states mass. It leaves out capture through excited or hydrogen-like states, other vibrations, Auger capture and light, so a real one can be far larger. The carrier is taken to be in its band, though many oxides trap holes by themselves. A host's atom between the sites, with an empty site beside it, has sometimes just swung aside by about 1 Å, with its bonds whole. A small v is a vacancy.", "notes_with_values_in_HSE06_unless_they_name_another_method": ["Some of these results are doubtful; see the notes after them."], "band_gap_eV": {"HSE06": 7.82, "DD-r²SCAN": 10.58, "HISS": 8.97, "r²SCAN": 6.61}, "level_above_valence_band_eV": {"HSE06": 7.16, "DD-r²SCAN": 9.28, "HISS": 8.1, "r²SCAN": 6.34}, "distance_between_the_minima_u½Å": {"HSE06": 4.92, "DD-r²SCAN": 4.85, "HISS": 5.09, "r²SCAN": 5.04}, "longest_move_of_an_atom_Å": {"HSE06": 0.6, "DD-r²SCAN": 0.53, "HISS": 0.59, "r²SCAN": 0.63}, "part_of_each_relaxation_energy_from_ions_beyond_the_cell_eV": 0.33, "states": [{"charge": -1, "net_spin_μB": 1, "structure_in_HSE06": "One Li lies between the sites, with 3 O at 1.85 to 2.09 Å, 1 N at 1.89 Å and 1 Si at 2.51 Å. One N lies on a 2-fold site of O, with 2 Si at 1.62 to 1.63 Å and 1 Li at 1.89 Å. Those two atoms are 1.89 Å apart.", "relaxation_energy_eV": {"HSE06": 2.29, "DD-r²SCAN": 2.47, "HISS": 2.48, "r²SCAN": 2.22}, "phonon_energy_meV": {"HSE06": 26, "DD-r²SCAN": 28, "HISS": 28, "r²SCAN": 26}, "Huang_Rhys_factor": {"HSE06": 77.0, "DD-r²SCAN": 78.0, "HISS": 81.0, "r²SCAN": 75.0}}, {"charge": -2, "net_spin_μB": 0, "structure_in_HSE06": "One Li lies between the sites, with 3 O at 1.85 to 2.14 Å, 1 N at 1.91 Å and 1 Si at 2.56 Å. One N lies on a 2-fold site of O, with 2 Si at 1.62 to 1.63 Å and 1 Li at 1.91 Å. Those two atoms are 1.91 Å apart. Of the host's other atoms, these have drawn together: Si–Si from 3.06 to 2.26 Å.", "relaxation_is_a_rough_one_from_an_extended_curve_in": "r²SCAN", "relaxation_energy_eV": {"HSE06": 2.04, "DD-r²SCAN": 2.22, "HISS": 2.27, "r²SCAN": 1.86}, "phonon_energy_meV": {"HSE06": 43, "DD-r²SCAN": 44, "HISS": 43, "r²SCAN": 43}, "Huang_Rhys_factor": {"HSE06": 43.0, "DD-r²SCAN": 46.0, "HISS": 47.0, "r²SCAN": 39.0}}], "electron_capture": {"reaction": "N_O–Li_i(-1) + e⁻ → N_O–Li_i(-2)", "centre": "repulsive", "energy_released_eV": {"HSE06": 0.66, "DD-r²SCAN": 1.3, "HISS": 0.88, "r²SCAN": 0.27}, "Marcus's_barrier_eV": {"HSE06": 0.26, "DD-r²SCAN": 0.12, "HISS": 0.24, "r²SCAN": 0.39}, "absorbed_light_that_frees_the_carrier_eV": {"HSE06": 2.95, "DD-r²SCAN": 3.77, "HISS": 3.36, "r²SCAN": 2.49}, "doubts_on_the_cross_section": "A point charge overstates the repulsion of so heavy or weakly screened a carrier.", "direct_multiphonon_cross_section_at_300_K_cm²": {"HSE06": 5.9e-24, "DD-r²SCAN": 1.2e-20, "HISS": 8.8e-24, "r²SCAN": "under 1e-24"}, "its_range_among_the_hybrids_in_decades": 3.3, "in_HSE06": {"coupling_eV_per_u½Å": 0.13, "coupling_taken_at": "N_O–Li_i(-2)", "Sommerfeld_factor_at_300_K": 3.5e-05, "coefficient_at_300_K_cm³_per_s": 9.8e-17, "cross_section_cm²": {"150 K": "under 1e-24", "450 K": 1.3e-21}, "its_activation_energy_near_300_K_eV": 0.39}}, "hole_capture": {"reaction": "N_O–Li_i(-2) + h⁺ → N_O–Li_i(-1)", "centre": "attractive", "energy_released_eV": {"HSE06": 7.16, "DD-r²SCAN": 9.28, "HISS": 8.1, "r²SCAN": 6.34}, "barrier_rests_on_an_extended_curve_in": "HSE06, HISS and r²SCAN", "barrier_on_the_curves_eV": {"HSE06": "over 2.5", "DD-r²SCAN": "over 2.5", "HISS": "over 2.5", "r²SCAN": "over 2.5"}, "Marcus's_barrier_eV": {"HSE06": "over 2.5", "DD-r²SCAN": "over 2.5", "HISS": "over 2.5", "r²SCAN": 2.26}, "emitted_light_eV": {"HSE06": 4.87, "DD-r²SCAN": 6.81, "HISS": 5.61, "r²SCAN": 4.12}, "its_width_at_0_K_eV": {"HSE06": 0.74, "DD-r²SCAN": 0.76, "HISS": 0.76, "r²SCAN": 0.73}, "doubts_on_the_cross_section": "In HSE06 the capture releases over three times its relaxation energy, where one vibration gives far too little, and other routes usually take over. An attractive centre often captures much faster through its hydrogen-like states.", "direct_multiphonon_cross_section_at_300_K_cm²": {"HSE06": "under 1e-24", "DD-r²SCAN": "under 1e-24", "HISS": "under 1e-24", "r²SCAN": "under 1e-24"}, "in_HSE06": {"coupling_eV_per_u½Å": 0.0053, "coupling_taken_at": "N_O–Li_i(-1)", "Sommerfeld_factor_at_300_K": 130.0}}, "agreement_between_methods": {"the_level_lies": {"in the gap's upper half": "HSE06, DD-r²SCAN, HISS and r²SCAN"}, "the_lower_barrier_on_the_curves_is": {"the electron's": "HSE06, DD-r²SCAN, HISS and r²SCAN"}, "the_electron's_capture_is": {"not inverted": "HSE06, DD-r²SCAN, HISS and r²SCAN"}, "the_hole's_capture_is": {"inverted": "HSE06, DD-r²SCAN, HISS and r²SCAN"}, "range_of_λ_among_the_hybrids_as_percent_of_its_mean": 9}, "atoms_in_HSE06": {"orbital_that_takes_the_carrier": "By Löwdin's projections at x = 0.4 and one k-point, which can make like atoms differ, it has 40% on Si3 (mostly p), 15% on O4 (mostly p), 12% on Si4 (mostly p) and 7% on O1 (mostly p), and 8% on the half of the atoms that is furthest from the defect.", "bonds_and_near_distances_that_change_most_Å_from_-1_to_-2": ["Si4–Si3 2.820 → 2.256", "Si4–O4 1.616 → 1.770", "Si4–O5 1.625 → 1.741", "O1–Si3 1.740 → 1.828", "O7–Si4 1.630 → 1.712", "Si4–O6 1.627 → 1.689"], "columns": "atom | place at x = 0, in Å from the defect's middle | move to x = 1, in Å | moments at x = 0 and 1, in μB | Bader charges likewise", "nearest_atoms": ["Li1 | -0.75 -0.55 -0.19 | -0.11 -0.02 -0.05 | 0.01 0.00 | 0.89 0.89", "N1 | 0.75 0.55 0.19 | -0.08 -0.04 -0.01 | 0.00 0.00 | -2.37 -2.37", "Si1 | 1.75 -0.56 -0.43 | -0.06 -0.03 0.00 | 0.00 0.00 | 3.30 3.30", "Si2 | 0.69 1.66 1.38 | -0.03 -0.03 -0.02 | 0.00 0.00 | 3.31 3.30", "O1 | -2.04 0.11 -1.34 | -0.12 -0.07 -0.06 | 0.11 0.00 | -1.71 -1.70", "O2 | -2.30 -1.35 0.55 | -0.07 -0.05 0.05 | 0.01 0.00 | -1.68 -1.69", "O3 | 0.75 -1.75 -1.03 | -0.03 -0.02 -0.03 | 0.00 0.00 | -1.69 -1.70", "Si3 | -3.40 -0.76 -0.67 | -0.11 -0.21 0.01 | 0.47 0.00 | 2.67 2.36", "O4 | -4.32 -2.20 -0.72 | -0.50 0.15 0.29 | 0.14 0.00 | -1.70 -1.65", "O5 | -2.87 -3.21 -2.82 | -0.10 -0.10 -0.18 | 0.02 0.00 | -1.69 -1.68", "Si4 | -4.33 -2.99 -2.13 | 0.10 0.34 0.14 | 0.06 0.00 | 3.33 2.75", "O6 | -5.30 -2.38 -3.28 | -0.02 0.18 0.09 | 0.01 0.00 | -1.68 -1.68", "O7 | -4.89 -4.46 -1.71 | 0.12 0.23 0.07 | 0.00 0.00 | -1.67 -1.67"]}, "curves_in_HSE06": {"columns": "x | Q in u½Å | the cell's energy in eV above its own minimum, of N_O–Li_i(-1) | of N_O–Li_i(-2). Brackets mark a point that the curve leaves out, as one charge's electrons are changing their state there or before it, and a dash one that wasn't obtained.", "points": ["-0.90 | -4.41 | 2.626 | (4.536)", "-0.69 | -3.40 | 1.427 | (3.365)", "-0.48 | -2.38 | 0.632 | (2.571)", "-0.30 | -1.46 | 0.213 | (2.115)", "0.00 | 0.00 | 0.000 | 1.705", "0.20 | 0.98 | 0.068 | 1.457", "0.40 | 1.97 | 0.246 | 1.090", "0.60 | 2.95 | 0.556 | 0.614", "0.80 | 3.94 | 1.093 | 0.184", "1.00 | 4.92 | 1.960 | 0.000", "1.18 | 5.81 | 3.099 | 0.194", "1.31 | 6.47 | 4.162 | 0.620", "1.46 | 7.19 | (5.526) | 1.419", "1.61 | 7.92 | (7.038) | 2.620"]}, "host_crystal": {"primitive_cell_Å": ["4.9192 0.0000 0.0000", "-2.4596 4.2602 0.0000", "0.0000 0.0000 5.4160"], "supercell_matrix": [[-2, 1, 0], [-2, -3, 0], [2, 1, 2]], "nearest_image_Å": 13, "means_over_directions_in_r²SCAN": {"optical_permittivity": 2.4, "static_permittivity": 4.5, "mean_longitudinal_optical_phonon_meV": 124}, "masses_of_one_band_and_valley_in_HSE06": {"electron": {"density_of_states": 0.49, "harmonic_mean": 0.49}, "hole": {"density_of_states": 4.2, "harmonic_mean": 3.0}}}, "notes_on_the_results": {"notes_with_values_in_HSE06_unless_they_name_another_method": ["N_O–Li_i(-1) is never the lowest charge (a negative U), by at least 0.59 eV: 0 and -2 are equal at 7.60 eV from the valence band's edge.", "This N_O–Li_i(-2) lies 0.15 eV above the lowest that was found at that charge, and so is metastable. The level between the two charges' lowest states is at 7.01 eV from the valence band's edge.", "At the other charge's structure N_O–Li_i(-2) has a lower electronic state than the one whose values are given: by 0.06 eV in HISS (net spin 0 μB).", "In the search for starts this pair at -2 lay above its separated parts at every Fermi level, so there it isn't bound, and would last only while they can't move.", "In r²SCAN an atom moves by over 0.6 Å, so one straight vibration describes the change only roughly.", "A level that involves a strongly relaxed state can depend on the cell. "]}, "run_times": ["HSE06 relaxation and search for lower electronic states in our DFT code, 4 runs (145 atoms): 18 to 42 s each on one H100.", "HSE06 in our DFT code: both charges' relaxations, the points of both curves, and the searches for lower electronic states (145 atoms): 300 s on one H100.", "HSE06 relaxation of the perfect supercell, and band edges in the primitive cell, in our DFT code (144 atoms): 15 s on one H200.", "HSE06 electron–phonon couplings with the band edges in our DFT code (145 atoms): 113 s on one H100.", "DD-r²SCAN in our DFT code: both charges' relaxations, the points of both curves, and the searches for lower electronic states (145 atoms): 234 s on one H100.", "DD-r²SCAN relaxation of the perfect supercell, and band edges in the primitive cell, in our DFT code (144 atoms): 14 s on one H200.", "HISS in our DFT code: both charges' relaxations, the points of both curves, and the searches for lower electronic states (145 atoms): 251 s on one H100.", "HISS relaxation of the perfect supercell, and band edges in the primitive cell, in our DFT code (144 atoms): 24 s on one H200.", "r²SCAN in our DFT code: both charges' relaxations, the points of both curves, and the searches for lower electronic states (145 atoms): 724 s on 32 vCPUs (Intel Xeon 6975P-C).", "r²SCAN relaxation of the perfect supercell, and band edges in the primitive cell, in our DFT code (144 atoms): 10 s on 32 vCPUs (AMD EPYC)."]}